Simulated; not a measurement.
{"series": "X–H + H′₂ → X–H′ + HH′ (X is the site's own atom), at the dangling bond that H114 leaves in a stack of HfO₂/SiO₂ on Si(001), and in stacks of the same bonding, by the channel's share of Ge", "what_changes": "the channel's share of Ge", "about": "These values are gathered from the members' own records, and the series may have further members that aren't given here. A pair of members is compared in the methods that have both. The methods disagree on it if two put it in opposite orders, each by more than any stated margin, and it's otherwise too close to tell if one is within that margin. Signs are counted likewise. A percentage is null where the mean size is within the margin. Agreement between methods doesn't show that they're right.", "quantities": [{"quantity": "the barrier from the start, in eV", "methods_and_checks": ["Plane-wave PAW DFT, with waves that fade out about a cutoff of 510 eV and end at 561, the one k-point (¼, ¼, ¼) and 0.01 eV of Gaussian smearing. A learned potential proposed each route, and r²SCAN and HSE06 each relaxed its ends and its elastic band, unless a member's note says otherwise. The other hybrids are single points on HSE06's path, and the other functionals on r²SCAN's. Each member has its own lowest route, so the partner atoms can differ, as well as what the series changes. A route has a start and an end. Each is this route's own local minimum, with the reactants or the products side by side, and their lowest form can lie well under it. Against 10 measured activation energies of H₂'s reaction with dangling bonds and of the H's loss, with zero-point terms, HSE06 was 0.35 eV off on average (16% of their size). That missed our marks, but beat predicting no change between like cases. The others' mean misses were: HISS 0.36 eV (17%), r²SCAN 0.39 eV (18%). At the Si and Ge of a channel, its barriers counted from H₂ in the gas were on average 0.33 eV too low (21%), and its energies to free an H atom 0.48 eV too high (18%). Some of the measured barriers count from H₂ dissolved in the oxide, which could move that first error by 0.1 eV (6%) either way. Those are all in Si, SiGe, SiC or SiO₂, and no other material's, passivant's or step's energy was checked."], "members": [{"member": "0%: a dangling bond on Si, backed by two Si and one O, with Si", "note": "In r²SCAN another route's start, with the reactants placed otherwise, lies 0.68 eV under this one's, so the barrier from there is that much higher.", "HSE06": 1.66, "HISS": 1.81, "r²SCAN": 1.61, "r²SCAN+rVV10": 1.6, "RPBE": 1.55}, {"member": "25%: a dangling bond on Si, backed by two Ge and one O, with Si₀.₇₅Ge₀.₂₅", "note": "In r²SCAN another route's start, with the reactants placed otherwise, lies 0.68 eV under this one's, so the barrier from there is that much higher.", "HSE06": 1.71, "HISS": 1.86, "r²SCAN": 1.66, "r²SCAN+rVV10": 1.66, "RPBE": 1.61}, {"member": "50%: a dangling bond on Si, backed by one Ge, one O and one Si, with Si₀.₅Ge₀.₅", "note": "In r²SCAN another route's end, with the products placed otherwise, lies 0.67 eV under this one's, so the barrier from there is that much higher.", "HSE06": 2.31, "HISS": 2.48, "r²SCAN": 2.32, "r²SCAN+rVV10": 2.32, "RPBE": 2.29}], "agreement": {"margin": 0.05, "all methods": {"on_each_member's_sign": {"agree": 3, "disagree": 0}, "on_each_pair's_order": {"agree": 2, "disagree": 0, "too_close_to_tell": 1}}, "HISS against HSE06": {"on_each_member's_sign": {"agree": 3, "disagree": 0}, "on_each_pair's_order": {"agree": 2, "disagree": 0, "too_close_to_tell": 1}, "mean_difference": 0.157, "mean_absolute_difference_as_percent_of_the_mean_size": 8.3, "mean_absolute_difference_in_changes_between_members_as_percent_of_their_mean_size": 3.1}, "r²SCAN against HSE06": {"on_each_member's_sign": {"agree": 3, "disagree": 0}, "on_each_pair's_order": {"agree": 2, "disagree": 0, "too_close_to_tell": 1}, "mean_difference": -0.03, "mean_absolute_difference_as_percent_of_the_mean_size": 1.9, "mean_absolute_difference_in_changes_between_members_as_percent_of_their_mean_size": 9.2}, "r²SCAN+rVV10 against HSE06": {"on_each_member's_sign": {"agree": 3, "disagree": 0}, "on_each_pair's_order": {"agree": 2, "disagree": 0, "too_close_to_tell": 1}, "mean_difference": -0.0333, "mean_absolute_difference_as_percent_of_the_mean_size": 2.1, "mean_absolute_difference_in_changes_between_members_as_percent_of_their_mean_size": 10.8}, "RPBE against HSE06": {"on_each_member's_sign": {"agree": 3, "disagree": 0}, "on_each_pair's_order": {"agree": 2, "disagree": 0, "too_close_to_tell": 1}, "mean_difference": -0.0767, "mean_absolute_difference_as_percent_of_the_mean_size": 4.0, "mean_absolute_difference_in_changes_between_members_as_percent_of_their_mean_size": 13.8}}}, {"quantity": "the reverse barrier, in eV", "methods_and_checks": ["Plane-wave PAW DFT, with waves that fade out about a cutoff of 510 eV and end at 561, the one k-point (¼, ¼, ¼) and 0.01 eV of Gaussian smearing. A learned potential proposed each route, and r²SCAN and HSE06 each relaxed its ends and its elastic band, unless a member's note says otherwise. The other hybrids are single points on HSE06's path, and the other functionals on r²SCAN's. Each member has its own lowest route, so the partner atoms can differ, as well as what the series changes. A route has a start and an end. Each is this route's own local minimum, with the reactants or the products side by side, and their lowest form can lie well under it. Against 10 measured activation energies of H₂'s reaction with dangling bonds and of the H's loss, with zero-point terms, HSE06 was 0.35 eV off on average (16% of their size). That missed our marks, but beat predicting no change between like cases. The others' mean misses were: HISS 0.36 eV (17%), r²SCAN 0.39 eV (18%). At the Si and Ge of a channel, its barriers counted from H₂ in the gas were on average 0.33 eV too low (21%), and its energies to free an H atom 0.48 eV too high (18%). Some of the measured barriers count from H₂ dissolved in the oxide, which could move that first error by 0.1 eV (6%) either way. Those are all in Si, SiGe, SiC or SiO₂, and no other material's, passivant's or step's energy was checked."], "members": [{"member": "0%: a dangling bond on Si, backed by two Si and one O, with Si", "note": "In r²SCAN another route's start, with the reactants placed otherwise, lies 0.68 eV under this one's, so the barrier from there is that much higher.", "HSE06": 2.28, "HISS": 2.45, "r²SCAN": 2.29, "r²SCAN+rVV10": 2.3, "RPBE": 2.26}, {"member": "25%: a dangling bond on Si, backed by two Ge and one O, with Si₀.₇₅Ge₀.₂₅", "note": "In r²SCAN another route's start, with the reactants placed otherwise, lies 0.68 eV under this one's, so the barrier from there is that much higher.", "HSE06": 2.34, "HISS": 2.5, "r²SCAN": 2.34, "r²SCAN+rVV10": 2.34, "RPBE": 2.32}, {"member": "50%: a dangling bond on Si, backed by one Ge, one O and one Si, with Si₀.₅Ge₀.₅", "note": "In r²SCAN another route's end, with the products placed otherwise, lies 0.67 eV under this one's, so the barrier from there is that much higher.", "HSE06": 1.7, "HISS": 1.84, "r²SCAN": 1.65, "r²SCAN+rVV10": 1.64, "RPBE": 1.6}], "agreement": {"margin": 0.05, "all methods": {"on_each_member's_sign": {"agree": 3, "disagree": 0}, "on_each_pair's_order": {"agree": 2, "disagree": 0, "too_close_to_tell": 1}}, "HISS against HSE06": {"on_each_member's_sign": {"agree": 3, "disagree": 0}, "on_each_pair's_order": {"agree": 2, "disagree": 0, "too_close_to_tell": 1}, "mean_difference": 0.157, "mean_absolute_difference_as_percent_of_the_mean_size": 7.4, "mean_absolute_difference_in_changes_between_members_as_percent_of_their_mean_size": 4.7}, "r²SCAN against HSE06": {"on_each_member's_sign": {"agree": 3, "disagree": 0}, "on_each_pair's_order": {"agree": 2, "disagree": 0, "too_close_to_tell": 1}, "mean_difference": -0.0133, "mean_absolute_difference_as_percent_of_the_mean_size": 0.9, "mean_absolute_difference_in_changes_between_members_as_percent_of_their_mean_size": 9.4}, "r²SCAN+rVV10 against HSE06": {"on_each_member's_sign": {"agree": 3, "disagree": 0}, "on_each_pair's_order": {"agree": 2, "disagree": 0, "too_close_to_tell": 1}, "mean_difference": -0.0133, "mean_absolute_difference_as_percent_of_the_mean_size": 1.3, "mean_absolute_difference_in_changes_between_members_as_percent_of_their_mean_size": 12.5}, "RPBE against HSE06": {"on_each_member's_sign": {"agree": 3, "disagree": 0}, "on_each_pair's_order": {"agree": 3, "disagree": 0}, "mean_difference": -0.0467, "mean_absolute_difference_as_percent_of_the_mean_size": 2.2, "mean_absolute_difference_in_changes_between_members_as_percent_of_their_mean_size": 12.5}}}, {"quantity": "the reaction energy, in eV", "methods_and_checks": ["Plane-wave PAW DFT, with waves that fade out about a cutoff of 510 eV and end at 561, the one k-point (¼, ¼, ¼) and 0.01 eV of Gaussian smearing. A learned potential proposed each route, and r²SCAN and HSE06 each relaxed its ends and its elastic band, unless a member's note says otherwise. The other hybrids are single points on HSE06's path, and the other functionals on r²SCAN's. Each member has its own lowest route, so the partner atoms can differ, as well as what the series changes. A route has a start and an end. Each is this route's own local minimum, with the reactants or the products side by side, and their lowest form can lie well under it. Against 10 measured activation energies of H₂'s reaction with dangling bonds and of the H's loss, with zero-point terms, HSE06 was 0.35 eV off on average (16% of their size). That missed our marks, but beat predicting no change between like cases. The others' mean misses were: HISS 0.36 eV (17%), r²SCAN 0.39 eV (18%). At the Si and Ge of a channel, its barriers counted from H₂ in the gas were on average 0.33 eV too low (21%), and its energies to free an H atom 0.48 eV too high (18%). Some of the measured barriers count from H₂ dissolved in the oxide, which could move that first error by 0.1 eV (6%) either way. Those are all in Si, SiGe, SiC or SiO₂, and no other material's, passivant's or step's energy was checked."], "members": [{"member": "0%: a dangling bond on Si, backed by two Si and one O, with Si", "note": "In r²SCAN another route's start, with the reactants placed otherwise, lies 0.68 eV under this one's, so the barrier from there is that much higher.", "HSE06": -0.62, "HISS": -0.64, "r²SCAN": -0.69, "r²SCAN+rVV10": -0.69, "RPBE": -0.72}, {"member": "25%: a dangling bond on Si, backed by two Ge and one O, with Si₀.₇₅Ge₀.₂₅", "note": "In r²SCAN another route's start, with the reactants placed otherwise, lies 0.68 eV under this one's, so the barrier from there is that much higher.", "HSE06": -0.62, "HISS": -0.64, "r²SCAN": -0.68, "r²SCAN+rVV10": -0.69, "RPBE": -0.71}, {"member": "50%: a dangling bond on Si, backed by one Ge, one O and one Si, with Si₀.₅Ge₀.₅", "note": "In r²SCAN another route's end, with the products placed otherwise, lies 0.67 eV under this one's, so the barrier from there is that much higher.", "HSE06": 0.62, "HISS": 0.63, "r²SCAN": 0.67, "r²SCAN+rVV10": 0.68, "RPBE": 0.7}], "agreement": {"margin": 0.05, "all methods": {"on_each_member's_sign": {"agree": 3, "disagree": 0}, "on_each_pair's_order": {"agree": 2, "disagree": 0, "too_close_to_tell": 1}}, "HISS against HSE06": {"on_each_member's_sign": {"agree": 3, "disagree": 0}, "on_each_pair's_order": {"agree": 2, "disagree": 0, "too_close_to_tell": 1}, "mean_difference": -0.01, "mean_absolute_difference_as_percent_of_the_mean_size": 2.7, "mean_absolute_difference_in_changes_between_members_as_percent_of_their_mean_size": 2.4}, "r²SCAN against HSE06": {"on_each_member's_sign": {"agree": 3, "disagree": 0}, "on_each_pair's_order": {"agree": 2, "disagree": 0, "too_close_to_tell": 1}, "mean_difference": -0.0267, "mean_absolute_difference_as_percent_of_the_mean_size": 9.7, "mean_absolute_difference_in_changes_between_members_as_percent_of_their_mean_size": 9.7}, "r²SCAN+rVV10 against HSE06": {"on_each_member's_sign": {"agree": 3, "disagree": 0}, "on_each_pair's_order": {"agree": 2, "disagree": 0, "too_close_to_tell": 1}, "mean_difference": -0.0267, "mean_absolute_difference_as_percent_of_the_mean_size": 10.8, "mean_absolute_difference_in_changes_between_members_as_percent_of_their_mean_size": 10.5}, "RPBE against HSE06": {"on_each_member's_sign": {"agree": 3, "disagree": 0}, "on_each_pair's_order": {"agree": 2, "disagree": 0, "too_close_to_tell": 1}, "mean_difference": -0.0367, "mean_absolute_difference_as_percent_of_the_mean_size": 14.5, "mean_absolute_difference_in_changes_between_members_as_percent_of_their_mean_size": 14.5}}}, {"quantity": "the top's height over the separated reactants, with the site neutral, any molecule in the gas and any carrier at the band edge of the material that each member names, in eV", "methods_and_checks": ["Plane-wave PAW DFT, with waves that fade out about a cutoff of 510 eV and end at 561, the one k-point (¼, ¼, ¼) and 0.01 eV of Gaussian smearing. A learned potential proposed each route, and r²SCAN and HSE06 each relaxed its ends and its elastic band, unless a member's note says otherwise. The other hybrids are single points on HSE06's path, and the other functionals on r²SCAN's. Each member has its own lowest route, so the partner atoms can differ, as well as what the series changes. A route has a start and an end. Each is this route's own local minimum, with the reactants or the products side by side, and their lowest form can lie well under it. Against 10 measured activation energies of H₂'s reaction with dangling bonds and of the H's loss, with zero-point terms, HSE06 was 0.35 eV off on average (16% of their size). That missed our marks, but beat predicting no change between like cases. The others' mean misses were: HISS 0.36 eV (17%), r²SCAN 0.39 eV (18%). At the Si and Ge of a channel, its barriers counted from H₂ in the gas were on average 0.33 eV too low (21%), and its energies to free an H atom 0.48 eV too high (18%). Some of the measured barriers count from H₂ dissolved in the oxide, which could move that first error by 0.1 eV (6%) either way. Those are all in Si, SiGe, SiC or SiO₂, and no other material's, passivant's or step's energy was checked."], "members": [{"member": "0%: a dangling bond on Si, backed by two Si and one O, with Si", "note": "In r²SCAN another route's start, with the reactants placed otherwise, lies 0.68 eV under this one's, so the barrier from there is that much higher.", "HSE06": 2.18, "HISS": 2.3, "r²SCAN": 2.12, "r²SCAN+rVV10": 2.02, "RPBE": 2.36}, {"member": "25%: a dangling bond on Si, backed by two Ge and one O, with Si₀.₇₅Ge₀.₂₅", "note": "In r²SCAN another route's start, with the reactants placed otherwise, lies 0.68 eV under this one's, so the barrier from there is that much higher.", "HSE06": 2.23, "HISS": 2.36, "r²SCAN": 2.17, "r²SCAN+rVV10": 2.07, "RPBE": 2.42}, {"member": "50%: a dangling bond on Si, backed by one Ge, one O and one Si, with Si₀.₅Ge₀.₅", "note": "In r²SCAN another route's end, with the products placed otherwise, lies 0.67 eV under this one's, so the barrier from there is that much higher.", "HSE06": 2.21, "HISS": 2.33, "r²SCAN": 2.15, "r²SCAN+rVV10": 2.05, "RPBE": 2.39}], "agreement": {"margin": 0.05, "all methods": {"on_each_member's_sign": {"agree": 3, "disagree": 0}, "on_each_pair's_order": {"agree": 0, "disagree": 0, "too_close_to_tell": 3}}, "HISS against HSE06": {"on_each_member's_sign": {"agree": 3, "disagree": 0}, "on_each_pair's_order": {"agree": 0, "disagree": 0, "too_close_to_tell": 3}, "mean_difference": 0.123, "mean_absolute_difference_as_percent_of_the_mean_size": 5.6, "mean_absolute_difference_in_changes_between_members_as_percent_of_their_mean_size": null}, "r²SCAN against HSE06": {"on_each_member's_sign": {"agree": 3, "disagree": 0}, "on_each_pair's_order": {"agree": 0, "disagree": 0, "too_close_to_tell": 3}, "mean_difference": -0.06, "mean_absolute_difference_as_percent_of_the_mean_size": 2.7, "mean_absolute_difference_in_changes_between_members_as_percent_of_their_mean_size": null}, "r²SCAN+rVV10 against HSE06": {"on_each_member's_sign": {"agree": 3, "disagree": 0}, "on_each_pair's_order": {"agree": 0, "disagree": 0, "too_close_to_tell": 3}, "mean_difference": -0.16, "mean_absolute_difference_as_percent_of_the_mean_size": 7.3, "mean_absolute_difference_in_changes_between_members_as_percent_of_their_mean_size": null}, "RPBE against HSE06": {"on_each_member's_sign": {"agree": 3, "disagree": 0}, "on_each_pair's_order": {"agree": 0, "disagree": 0, "too_close_to_tell": 3}, "mean_difference": 0.183, "mean_absolute_difference_as_percent_of_the_mean_size": 8.3, "mean_absolute_difference_in_changes_between_members_as_percent_of_their_mean_size": null}}}]}